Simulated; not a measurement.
{"formula": "TiTa4Nb4", "space_group": "I4/mmm", "property": "magnetic ground state among collinear orders", "method": {"name": "r²SCAN", "program": "dft", "known_error": "On metals with no moment on V to Ni or in an f shell in our tests, it told rightly whether a magnet has a net moment or is an antiferromagnet in 4 of 7, gave moments to 7 of 18 that have no magnetic order, and made weak magnets' moments several times too large. Its competing phases and elements may have used any of our builds. Put on one zero, their energies agreed within 0.13 meV per atom in nine of ten, but about one magnetic run in fifty ended in another state."}, "notes": ["The moments are spins alone, and a site's is that within a sphere whose radius is about 0.4 of its atom's shortest bond.", "The values with spin–orbit coupling rest on a further run, with no atom moved and the spins started along c. All the others leave it out."], "caution": "Some of these results are doubtful; see the notes after them.", "structure": {"cell": {"a": 9.88, "c": 3.305}, "sites": [["Ti", "2a", 0, 0, 0], ["Ta", "8h", 0.3333, 0.3333, 0], ["Nb", "8i", 0.3321, 0, 0]], "relaxed_in": "r²SCAN", "starting_structure": "a calculated one from the Alexandria database"}, "values": {"magnetic_order": "antiferromagnetic", "kind_of_order_is_decided_in_this_method": true, "net_moment_μB_per_formula_unit": 0.0, "site_moments_μB": {"Ti": [0.61, -0.61], "Nb": [0.06, -0.06]}, "with_spin_orbit": {"sizes_of_spin_moments_μB": {"Ti": 0.59}}, "without_it_on_the_same_k_points": {"sizes_of_spin_moments_μB": {"Ti": 0.63}}, "list_of_orders": [{"order": "the ground state's order (spins opposed in all of the Ti–Ti pairs at 3.30 Å)", "energy_meV_per_magnetic_atom": -15.5}, {"order": "no moments", "energy_meV_per_magnetic_atom": 0}]}, "ground_state": {"method": "r²SCAN", "program": "dft", "energy_above_hull_meV_per_atom": 26}, "notes_on_the_results": {"notes": ["By their coarse meshes of k-points, the list's energies can be several meV off.", "Spins are opposed in all of the Ti–Ti pairs at 3.30 Å. The spins form alternating (101) layers, 3.1 Å apart. Only some starts reach its moments, and DFT often gives such a metal moments that the real one lacks, so this one's may not be real.", "This is the lowest state found from eight collinear starts. The list's distances and energies, per Ti, are from rougher runs with fewer k-points, on the structure relaxed from parallel spins. With the two compared states relaxed and with the full k-points, this state lies 12.1 meV per Ti below the state without moments."]}}